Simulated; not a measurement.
{"formula": "Cs2Rb2P2O7", "space_group": "C2/m", "property": "relaxed structure and formation energy", "method": {"name": "r²SCAN", "program": "dft", "known_error": "On oxides and halides in our tests, it missed measured formation enthalpies by 0.07 eV per atom and volumes by 1% on average. Its competing phases and elements may have used any of our builds. Put on one zero, their energies agreed within 0.13 meV per atom in nine of ten, but about one magnetic run in fifty ended in another state."}, "notes": ["A learned potential took the relaxation's first steps, and DFT finished it. No distortion of lower symmetry was looked for, except any that an order of spins or orbitals brings, so the crystal may be unstable against one.", "The hull is built from a list of measured and predicted phases of these elements, in the same method. Most of those were relaxed by a learned potential and then loosely by DFT, which in a few left the potential's cell as it was.", "A label such as Rb1 counts that element's sites, in the structure's order.", "The formation energy is relative to bcc Cs, bcc Rb, black P (measured enthalpies usually start from red P or else from white P, which lies higher) and O₂ molecules.", "Our list of phases has no other structure of this formula, so none was compared.", "The gap in r²SCAN is typically 20 to 30% too narrow, by our tests."], "values": {"formation_energy_eV_per_atom": -2.411, "energy_above_hull_meV_per_atom": 1, "cohesive_energy_eV_per_atom": 4.68, "band_gap_eV": 5.32, "gap_is_direct": true, "least_direct_gap_eV": 5.32, "density_g_per_cm3": 4.11, "volume_Å3_per_atom": 18.96, "magnetic_order": "none", "dimensions_of_bonding": 3, "is_polar": false, "nearest_neighbours_Å": {"P–O": 1.52, "Rb–O": 2.81, "Cs–O": 3.09}, "neighbours": {"Cs": "10 O at 3.09 to 3.41 Å", "Rb1": "8 O (4 at 2.89, 2 at 3.17 and 2 at 3.19 Å) [distorted RbO₈ hexagonal bipyramid]", "Rb2": "6 O (4 at 2.81 and 2 at 3.27 Å) [RbO₆ octahedron, uneven bonds, angles 84 to 96°]", "P": "4 O (1 at 1.52, 2 at 1.53 and 1 at 1.64 Å)", "O1": "2 P at 1.64 Å (180° apart), 2 Rb at 3.19 Å and 2 Cs at 3.28 Å", "O2": "1 P at 1.52 Å, 3 Cs (1 at 3.15 and 2 at 3.41 Å) and 2 Rb at 3.17 and 3.27 Å", "O3": "1 P at 1.53 Å, 2 Rb at 2.81 and 2.89 Å and 3 Cs (1 at 3.09, 1 at 3.18 and 1 at 3.25 Å)"}, "shortest_distances_of_other_pairs_Å": {"Cs–P": 3.45, "Cs–Rb": 3.54, "Rb–Rb": 3.75}, "lowest_mixture_of_other_formulas": [{"formula": "Cs4P2O7", "space_group": "P6_3/mmc", "share_of_atoms": 0.5, "formation_energy_eV_per_atom": -2.413, "structure_is_by_analogy": true}, {"formula": "Rb4P2O7", "space_group": "P6_3/mmc", "share_of_atoms": 0.5, "formation_energy_eV_per_atom": -2.411, "structure_is_by_analogy": true}], "energy_above_that_mixture_meV_per_atom": 1}, "structure": {"cell": {"a": 10.681, "b": 6.387, "c": 7.491, "beta": 105.29}, "sites": [["Cs", "4i", 0.3195, 0, 0.2929], ["Rb", "2a", 0, 0, 0], ["Rb", "2c", 0, 0, 0.5], ["P", "4i", 0.3831, 0, 0.8066], ["O", "2b", 0, 0.5, 0], ["O", "4i", 0.2546, 0, 0.8569], ["O", "8j", 0.0929, 0.3016, 0.2932]], "relaxed_in": "r²SCAN", "before_relaxation": {"source": "a calculated one from the Open Quantum Materials Database", "space_group": "C2/m", "cell": {"a": 10.473, "b": 6.423, "c": 7.433, "beta": 105.34}, "sites": [["Cs", "4i", 0.3223, 0, 0.2948], ["Rb", "2a", 0, 0, 0], ["Rb", "2c", 0, 0, 0.5], ["P", "4i", 0.3786, 0, 0.8057], ["O", "2b", 0, 0.5, 0], ["O", "4i", 0.2467, 0, 0.8578], ["O", "8j", 0.0978, 0.3012, 0.2962]]}}, "notes_on_the_results": {"notes": ["Through its 4 O, P shares a corner with 1 P (P–O–P 180°). That count leaves out Cs and Rb.", "The relaxed crystal is itself among the listed phases, one from OQMD.", "No moments survive from a start with parallel spins.", "The band gap is direct, at Γ."]}, "run_times": {"relaxation_and_ground_state": ["The learned potential PET-MAD, first guess at the structure, which DFT may not use (13 atoms): 12 s on 4 vCPUs (Intel Xeon).", "r²SCAN single point, 2 runs (13 atoms): 16 s (180 k-points) and 20 s (36 k-points, spin-polarised) on 4 vCPUs.", "r²SCAN relaxation (13 atoms, 36 k-points, 6 steps): 15 s on 4 vCPUs (AMD EPYC).", "r²SCAN single point with band energies (13 atoms, 36 k-points, bands at 90 k-points): 7 s on 16 vCPUs (AMD EPYC).", "r²SCAN single point with band energies (13 atoms, 36 k-points, bands at 6 k-points): 8 s on 4 vCPUs (AMD EPYC).", "Together these used 6.6 vCPU-minutes."]}}